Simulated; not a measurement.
{"series": "Ni on C's site in diamond, at each charge, as a scatterer of heat", "what_changes": "the charge", "about": "These values are gathered from the members' own records, and the series may have further members that aren't given here. A pair of members is compared in the methods that have both. The methods disagree on it if two put it in opposite orders, each by more than any stated margin, and it's otherwise too close to tell if one is within that margin. Signs are counted likewise. A percentage is null where the mean size is within the margin. Agreement between methods doesn't show that they're right.", "quantities": [{"quantity": "the thermal resistivity that 1e20 defects per cm³ add at 300 K, in m K/kW", "methods_and_checks": ["Each value is from VASP's force constants in that method, our T-matrix for one defect, and phono3py's Boltzmann equation, with our own sum over the three lowest branches. HSE06 and PBEsol take part of their force constants from r²SCAN, so the three aren't independent. Scattering by free carriers is left out, and for dopants that give them the measured added resistivity is typically four times r²SCAN's. For other impurities r²SCAN's is typically off by a factor of 1.6, either way. Both missed our pass mark of 1.5. Defects nearly always lower the conductivity, so the tally of signs says little here."], "members": [{"member": "a charge of +2", "r²SCAN": 1.3, "HSE06": 1.21, "PBEsol": 1.31}, {"member": "a charge of +1", "note": "It's rough in r²SCAN and HSE06, for a reason that its own record gives.", "r²SCAN": 2.76, "HSE06": 2.68}, {"member": "a charge of −1", "r²SCAN": 1.32, "HSE06": 1.21, "PBEsol": 1.3}], "agreement": {"all methods": {"on_each_member's_sign": {"agree": 3, "disagree": 0}, "on_each_pair's_order": {"agree": 2, "disagree": 1}}, "HSE06 against r²SCAN": {"on_each_member's_sign": {"agree": 3, "disagree": 0}, "on_each_pair's_order": {"agree": 2, "disagree": 0, "too_close_to_tell": 1}, "mean_difference": -0.0933, "mean_absolute_difference_as_percent_of_the_mean_size": 5.2, "mean_absolute_difference_in_changes_between_members_as_percent_of_their_mean_size": 2.1}, "PBEsol against r²SCAN": {"on_each_member's_sign": {"agree": 2, "disagree": 0}, "on_each_pair's_order": {"agree": 0, "disagree": 1}, "mean_difference": -0.005, "mean_absolute_difference_as_percent_of_the_mean_size": 1.1, "mean_absolute_difference_in_changes_between_members_as_percent_of_their_mean_size": 150.0}}}, {"quantity": "the fall in the conductivity, as a mean over directions, at 300 K with 1e20 defects per cm³, in per cent", "methods_and_checks": ["Each value is from VASP's force constants in that method, our T-matrix for one defect, and phono3py's Boltzmann equation, with our own sum over the three lowest branches. HSE06 and PBEsol take part of their force constants from r²SCAN, so the three aren't independent. Scattering by free carriers is left out, and for dopants that give them the measured added resistivity is typically four times r²SCAN's. For other impurities r²SCAN's is typically off by a factor of 1.6, either way. Both missed our pass mark of 1.5. Defects nearly always lower the conductivity, so the tally of signs says little here."], "members": [{"member": "a charge of +2", "r²SCAN": 74.5, "HSE06": 75.2, "PBEsol": 74.4}, {"member": "a charge of +1", "note": "It's rough in r²SCAN and HSE06, for a reason that its own record gives.", "r²SCAN": 86.1, "HSE06": 87.1}, {"member": "a charge of −1", "r²SCAN": 74.8, "HSE06": 75.2, "PBEsol": 74.3}], "agreement": {"margin": 1.0, "all methods": {"on_each_member's_sign": {"agree": 3, "disagree": 0}, "on_each_pair's_order": {"agree": 2, "disagree": 0, "too_close_to_tell": 1}}, "HSE06 against r²SCAN": {"on_each_member's_sign": {"agree": 3, "disagree": 0}, "on_each_pair's_order": {"agree": 2, "disagree": 0, "too_close_to_tell": 1}, "mean_difference": 0.7, "mean_absolute_difference_as_percent_of_the_mean_size": 0.9, "mean_absolute_difference_in_changes_between_members_as_percent_of_their_mean_size": 5.2}, "PBEsol against r²SCAN": {"on_each_member's_sign": {"agree": 2, "disagree": 0}, "on_each_pair's_order": {"agree": 0, "disagree": 0, "too_close_to_tell": 1}, "mean_difference": -0.3, "mean_absolute_difference_as_percent_of_the_mean_size": 0.4, "mean_absolute_difference_in_changes_between_members_as_percent_of_their_mean_size": null}}}, {"quantity": "the guest's mean stiffness against being moved alone, as a change in per cent from that of the atom that it replaces", "methods_and_checks": ["Each value is from VASP's force constants in that method, our T-matrix for one defect, and phono3py's Boltzmann equation, with our own sum over the three lowest branches. HSE06 and PBEsol take part of their force constants from r²SCAN, so the three aren't independent. Scattering by free carriers is left out, and for dopants that give them the measured added resistivity is typically four times r²SCAN's. For other impurities r²SCAN's is typically off by a factor of 1.6, either way. Both missed our pass mark of 1.5."], "members": [{"member": "a charge of +2", "r²SCAN": -28.0, "HSE06": -34.0, "PBEsol": -29.0}, {"member": "a charge of +1", "note": "It's rough in r²SCAN and HSE06, for a reason that its own record gives.", "r²SCAN": -28.0, "HSE06": -33.0}, {"member": "a charge of −1", "r²SCAN": -20.0, "HSE06": -22.0, "PBEsol": -21.0}], "agreement": {"margin": 2.0, "all methods": {"on_each_member's_sign": {"agree": 3, "disagree": 0}, "on_each_pair's_order": {"agree": 2, "disagree": 0, "too_close_to_tell": 1}}, "HSE06 against r²SCAN": {"on_each_member's_sign": {"agree": 3, "disagree": 0}, "on_each_pair's_order": {"agree": 2, "disagree": 0, "too_close_to_tell": 1}, "mean_difference": -4.33, "mean_absolute_difference_as_percent_of_the_mean_size": 17.1, "mean_absolute_difference_in_changes_between_members_as_percent_of_their_mean_size": 50.0}, "PBEsol against r²SCAN": {"on_each_member's_sign": {"agree": 2, "disagree": 0}, "on_each_pair's_order": {"agree": 1, "disagree": 0}, "mean_difference": -1.0, "mean_absolute_difference_as_percent_of_the_mean_size": 4.2, "mean_absolute_difference_in_changes_between_members_as_percent_of_their_mean_size": 0.0}}}]}